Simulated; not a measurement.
{"formula": "CaH4P2O8", "space_group": "P-1", "property": "Seebeck coefficient against doping and temperature", "of": {"carriers": "holes"}, "method": {"name": "Boltzmann equation at a constant relaxation time, on HSE06's bands with spin–orbit coupling, as our own script fitted them to its levels and r²SCAN's", "program": "The DFT code and BoltzTraP2 26.3.1", "known_error": "In our only tests with gaps over 1 eV in r²SCAN, on three oxides and TiCoSb, whose gaps reach 2.2 eV, it fell short of all 14 measured coefficients, typically by a third."}, "notes": ["BoltzTraP2 interpolated the bands from 259 k-points that symmetry leaves distinct, and misses further points near the edges by about 1 meV.", "Each mass is that of one parabolic band with as many holes and the same conductivity or Seebeck coefficient.", "While one sign of carrier conducts, the coefficient depends on how the relaxation time changes with energy, and not on its length. The second set of values has scattering in proportion to the density of states, which in doped crystals missed measurements by more, nearly always falling short, and sometimes had the wrong sign.", "Doping only moves the Fermi level in the static crystal's bands, which is crude at 10²¹ per cm³. Phonon drag and polarons are left out, and whether the crystal can be so doped or so heated isn't calculated.", "The remaining notes are on the crystal's structure and ground state.", "The gap in r²SCAN is typically 20 to 30% too narrow, by our tests."], "caution": "Some of these results are doubtful; see the notes after them.", "values": {"net_doping_per_cm3": [1e+18, 1e+19, 1e+20, 1e+21], "seebeck_coefficient_microvolt_per_K": {"300 K": [746, 548, 350, 154], "600 K": [810, 611, 413, 216], "900 K": [845, 647, 449, 250]}, "seebeck_coefficient_with_scattering_by_density_of_states_microvolt_per_K": {"300 K": [708, 510, 312, 114], "600 K": [778, 579, 381, 184], "900 K": [824, 625, 427, 230]}, "seebeck_coefficient_by_axis_microvolt_per_K": {"best conducting": {"300 K": [744, 546, 348, 150], "600 K": [800, 601, 403, 204], "900 K": [831, 633, 434, 235]}, "second": {"300 K": [739, 540, 343, 153], "600 K": [828, 630, 432, 239], "900 K": [873, 674, 476, 280]}, "third": {"300 K": [813, 614, 418, 235], "600 K": [879, 680, 482, 282], "900 K": [902, 703, 505, 306]}}, "conductivity_over_relaxation_time_1e18_per_ohm_m_s": {"300 K": [0.0041, 0.041, 0.41, 3.6], "600 K": [0.0023, 0.023, 0.23, 2.1], "900 K": [0.0015, 0.015, 0.15, 1.4]}, "conductivity_over_relaxation_time_by_axis_1e18_per_ohm_m_s": {"best conducting": {"300 K": [0.01, 0.1, 0.99, 8.7], "600 K": [0.0053, 0.053, 0.52, 4.7], "900 K": [0.0033, 0.033, 0.33, 3.1]}, "second": {"300 K": [0.0019, 0.019, 0.18, 1.5], "600 K": [0.0011, 0.011, 0.11, 0.99], "900 K": [0.00081, 0.0081, 0.08, 0.77]}, "third": {"300 K": [0.00049, 0.0049, 0.049, 0.5], "600 K": [0.00049, 0.0049, 0.049, 0.49], "900 K": [0.00044, 0.0044, 0.044, 0.43]}}, "fermi_level_below_the_valence_band_top_eV": {"300 K": [-0.17, -0.11, -0.05, 0.02], "600 K": [-0.41, -0.29, -0.17, -0.04], "900 K": [-0.65, -0.48, -0.3, -0.11]}, "conductivity_mass_in_electron_masses": {"300 K": [6.9, 6.9, 6.9, 7.9], "600 K": [12, 12, 12, 14], "900 K": [18, 18, 19, 20]}, "seebeck_mass_in_electron_masses": {"300 K": [7.1, 7.1, 7.0, 6.4], "600 K": [5.8, 5.8, 5.8, 5.5], "900 K": [5.1, 5.1, 5.1, 4.9]}, "highest_power_factor_over_relaxation_time_1e10_W_per_m_K2_s": {"300 K": 8.8, "600 K": 9.5, "900 K": 8.9}, "doping_at_that_power_factor_per_cm3": {"300 K": 7e+20, "600 K": 1e+21, "900 K": 1e+21}, "seebeck_coefficient_at_that_power_factor_microvolt_per_K": {"300 K": 186, "600 K": 216, "900 K": 250}, "gap_of_these_bands_eV": 7.72}, "structure": {"cell": {"a": 5.551, "b": 7.545, "c": 8.225, "alpha": 110.09, "beta": 109.1, "gamma": 93.41}, "sites": [["Ca", "2i", 0.1872, 0.8133, 0.4177], ["H", "1a", 0, 0, 0], ["H", "1h", 0.5, 0.5, 0.5], ["H", "2i", 0.1434, 0.6242, 0.7705], ["H", "2i", 0.2384, 0.4834, 0.0087], ["H", "2i", 0.4124, 0.1766, 0.0629], ["P", "2i", 0.1725, 0.2345, 0.3116], ["P", "2i", 0.4833, 0.2429, 0.8418], ["O", "2i", 0.0346, 0.4159, 0.3218], ["O", "2i", 0.0416, 0.1023, 0.3725], ["O", "2i", 0.1623, 0.1376, 0.1111], ["O", "2i", 0.2338, 0.3194, 0.8141], ["O", "2i", 0.2784, 0.6032, 0.1227], ["O", "2i", 0.4353, 0.7887, 0.968], ["O", "2i", 0.4561, 0.3286, 0.4423], ["O", "2i", 0.4886, 0.073, 0.6814]], "relaxed_in": "r²SCAN", "starting_structure": "a calculated one from the Materials Project"}, "ground_state": {"method": "r²SCAN", "program": "dft", "energy_above_hull_meV_per_atom": 0, "magnetic_order": "none"}, "notes_on_the_results": {"notes": ["The holes are so heavy that they may hop rather than move in bands, which the calculation assumes.", "The bands are r²SCAN's, corrected by a fit to HSE06's own levels at 38 k-points. Near the edges the fit misses a point that is left out of it by about 4 meV, on average.", "The bands have a gap of 7.72 eV, against a gap of 6.53 eV in r²SCAN with spin–orbit coupling.", "Within 0.3 eV of their top, the valence bands have maxima at the zone-boundary point k = (0, 0, 0.5) (one valley), at the zone-boundary point k = (0, 0, 0.5) (one valley, 0.06 eV lower), at a point near k = (−0.29, 0.07, 0.22) (2 valleys, 0.24 eV lower) and at the zone-boundary point k = (0, 0, 0.5) (one valley, 0.27 eV lower). Here k is in the reciprocal axes of the conventional cell. Valleys with a barrier of under 15 meV between them count as one.", "The values without an axis are for grains of all orientations side by side. In so low a symmetry the axes are the conductivity's principal ones, which are found anew at each doping and temperature. It can conduct under 5% as well along the third as it does at best, so the coefficient there is of little use.", "The highest power factor is sought among the dopings of 10¹⁷ to 10²¹ per cm³ that give the coefficient the carriers' own sign, and leave the Fermi level within 0.5 eV of the gap. At 600 and 900 K it is still rising at one of those limits.", "The remaining notes are on the crystal's structure and ground state.", "Learned potentials relaxed some other structures of this formula and put them higher, and DFT didn't calculate them, so one may still be lower."]}, "run_times": {"this_property": ["r²SCAN+SOC single point with band energies, 6 runs (30 atoms, 36 k-points): from 25 s (bands at 8 k-points) to 59 s (bands at 62 k-points) on 16 vCPUs (AMD EPYC), summing to 4.9 min.", "Gaussian-process model of a hybrid's correction to the bands, 3 runs: 2 s each on 4 vCPUs (AMD EPYC), summing to 6 s.", "HSE06+SOC single point with band energies, 2 runs (30 atoms, 12 k-points, light settings): 1.8 min (bands at 12 k-points) and 2.4 min (bands at 18 k-points) on 16 vCPUs (AMD EPYC).", "BoltzTraP2, band interpolation and Boltzmann transport (30 atoms, 13 bands, 259 irreducible k-points): 7 s on 4 vCPUs (AMD EPYC).", "BoltzTraP2, band interpolation and search for valleys (30 atoms, 13 bands, 259 irreducible k-points): 4 s on 4 vCPUs (AMD EPYC).", "Together these used 2.4 vCPU-hours."]}}